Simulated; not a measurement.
{"formula": "Na2HfI6", "space_group": "R-3", "property": "relaxed structure and formation energy", "method": {"name": "r²SCAN+rVV10", "program": "our DFT code", "known_error": "On layered crystals in our tests, it missed measured formation enthalpies by 0.08 eV per atom and volumes by 1.9% on average. Its competing phases and elements may have used any of our builds. Put on one zero, their energies agreed within 0.13 meV per atom in nine of ten, but about one magnetic run in fifty ended in another state."}, "notes": ["A learned potential took the relaxation's first steps, and DFT finished it. No distortion of lower symmetry was looked for, except any that an order of spins or orbitals brings, so the crystal may be unstable against one.", "The values with spin–orbit coupling rest on a further run, with no atom moved. All the others leave it out. In our tests on six compounds, our DFT code and VASP differed by 0.01 eV per atom on average in the coupling's effect on the formation energy.", "The hull is built from a list of measured and predicted phases of these elements, in the same method. Most of those were relaxed by a learned potential and then loosely by DFT, which in a few left the potential's cell as it was.", "In our tests the cohesive energies of 22 transition metals missed by 0.4 eV per atom on average, and a compound carries its elements' errors in proportion.", "The formation energy is relative to bcc Na, hcp Hf and solid I₂.", "The gap of a halide in r²SCAN+rVV10 is typically 25 to 35% too narrow, by our tests.", "With spin–orbit coupling a gap in r²SCAN+rVV10 is usually too narrow, so it needn't be nearer the real one than the gap without."], "structure": {"cell": {"a": 7.594, "c": 20.243}, "sites": [["Na", "6c", 0, 0, 0.3275], ["Hf", "3a", 0, 0, 0], ["I", "18f", 0.0124, 0.3091, 0.0837]], "relaxed_in": "r²SCAN+rVV10", "before_relaxation": {"source": "a calculated one, made by putting other elements into a structure from the Materials Project or the Crystallography Open Database and relaxing it with the learned potential PET-OMat", "space_group": "R-3", "cell": {"a": 7.825, "c": 22.048}, "sites": [["Na", "6c", 0, 0, 0.331], ["Hf", "3a", 0, 0, 0], ["I", "18f", 0.0069, 0.3, 0.0767]]}}, "values": {"formation_energy_eV_per_atom": -1.23, "energy_above_hull_meV_per_atom": 0, "cohesive_energy_eV_per_atom": 3.19, "band_gap_eV": 2.48, "gap_is_direct": false, "least_direct_gap_eV": 2.52, "density_g_per_cm3": 4.86, "volume_Å3_per_atom": 37.44, "magnetic_order": "none", "formation_energy_with_spin_orbit_eV_per_atom": -1.215, "band_gap_with_spin_orbit_eV": 2.15, "least_direct_gap_with_spin_orbit_eV": 2.19, "dimensions_of_bonding": 2, "is_polar": false, "nearest_neighbours_Å": {"Hf–I": 2.86, "Na–I": 3.15}, "neighbours": {"Na": "6 I (3 at 3.15 and 3 at 3.16 Å) [NaI₆ octahedron, angles 81 to 97°]", "Hf": "6 I at 2.86 Å [HfI₆ octahedron]", "I": "1 Hf at 2.86 Å and 2 Na at 3.15 and 3.16 Å"}, "lowest_mixture_of_other_formulas": [{"formula": "HfI4", "space_group": "C2/c", "share_of_atoms": 0.556, "formation_energy_eV_per_atom": -1.024, "structure_is_from": "the Materials Project"}, {"formula": "NaI", "space_group": "Fm-3m", "share_of_atoms": 0.444, "formation_energy_eV_per_atom": -1.472, "structure_is_from": "the Materials Project"}], "energy_above_that_mixture_meV_per_atom": -7}, "notes_on_the_results": {"notes": ["Through its 6 I, Na shares edges with 3 Na and 3 Hf. Through its 6 I, Hf shares edges with 6 Na.", "The strongest bonds, judged by their lengths, form layers, and the shortest contact between those is I–I at 4.18 Å.", "Another structure of this formula, one built by analogy with a form of Li₂UI₆, in space group P-31c, lies 1 meV per atom above the crystal, which counts as a tie, and has nearly the same volume.", "No moments survive from a start with parallel spins.", "The band gap is indirect, from Γ to the zone-boundary point k = (0.5, 0, 0.5). The least direct gap lies at Γ. Here k is in the reciprocal axes of the conventional cell."]}, "run_times": {"relaxation_and_ground_state": ["Our DFT code, r²SCAN+rVV10 single point, 2 runs (9 atoms): 6 s (25 k-points) and 9 s (3×3×3 k-mesh, spin-polarised) on 4 vCPUs.", "Our DFT code, r²SCAN+rVV10 relaxation (9 atoms, 3×3×3 k-mesh, 7 steps): 14 s on 4 vCPUs (AMD EPYC).", "Our DFT code, r²SCAN+rVV10 relaxation (9 atoms, 5×5×5 k-mesh, 2 steps): 9 s on 16 vCPUs (Intel Xeon).", "Our DFT code, r²SCAN+rVV10 single point with band energies (9 atoms, 3×3×3 k-mesh, bands at 51 k-points): 5 s on 16 vCPUs (AMD EPYC).", "Our DFT code, r²SCAN+rVV10 single point with band energies (9 atoms, 3×3×3 k-mesh, bands at 25 k-points): 13 s on 4 vCPUs (Intel Xeon).", "Our DFT code, r²SCAN+rVV10+SOC single point with band energies, 2 runs (9 atoms, 25 k-points): 5 s (bands at 8 k-points) and 5 s (with a search for the band edges over many further k-points) on 16 vCPUs (AMD EPYC).", "Together these used 9.2 vCPU-minutes."]}}